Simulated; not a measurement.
{"formula": "Ru5Rh4", "space_group": "I4/mmm", "property": "Bader charges", "method": {"name": "r²SCAN, with Bader's analysis of the density", "program": "our DFT code", "known_error": "In our tests on over 100 crystals, our DFT code's and VASP's mean charges of an element differed by 0.01 e in the median, and by about 0.3 e at most, in perchlorates, where our DFT code's match a calculation with all the electrons."}, "notes": ["A Bader charge is not an oxidation state: in a salt it's usually smaller, and in an alloy it also counts how the atoms share the space.", "Our own script averages the atoms' charges, and gives any maximum of the density on a bond between two like atoms of a non-metal or metalloid to those atoms.", "Electrons between the atoms, as in an electride, count as an atom's unless the density has a maximum there."], "values": {"mean_charges_e": {"Ru": 0.12, "Rh": -0.15}, "mean_basin_volumes_Å3": {"Ru": 13.4, "Rh": 13.9}}, "structure": {"cell": {"a": 8.038, "c": 3.791}, "sites": [["Ru", "2a", 0, 0, 0], ["Ru", "8h", 0.3354, 0.3354, 0], ["Rh", "8i", 0.3288, 0, 0]], "relaxed_in": "r²SCAN", "starting_structure": "a calculated one from the Alexandria database"}, "ground_state": {"method": "r²SCAN", "program": "our DFT code", "energy_above_hull_meV_per_atom": 42, "magnetic_order": "none"}, "run_times": {"this_property": ["Our DFT code, r²SCAN single point with Bader charges (9 atoms, 648 k-points): 23 s on 4 vCPUs (AMD EPYC)."]}}